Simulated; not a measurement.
{"formula": "HfCu6Zn6", "space_group": "Immm", "property": "orbital make-up of the electronic states", "method": {"name": "r²SCAN, with Löwdin's projections of the states", "program": "our DFT code", "known_error": "In our tests on 61 crystals, our DFT code and VASP agreed within 0.05 eV on a centre and 1 point on a share nine times in ten, but another choice of orbitals often changes a share by 10 to 60% of itself, and typically moves a centre by 0.1 eV, or by 0.3 for an early metal's d and 0.7 for a metal's p."}, "notes": ["Our DFT code projects the states on free atoms' orbitals, made orthogonal by Löwdin's method, and our own script averages over energy, so counts and shares are approximate.", "A shell's centre is the mean energy of the middle 80% of its filled states, over all its element's atoms, and its marks are the means around their 10% and 90% points. Its count includes its share of the bonds, so a formally empty shell has one too.", "In our tests against measurement (in arXiv:1505.05245 and arXiv:2007.11150), r²SCAN put the d states of Zn and Cd 1.6 to 3.2 eV too high.", "Energies are from the Fermi level, and states are counted down to −12 eV, or −17 for Hf 5d and Zn 3d. A shell may have gaps between its marks, so its centre is a mean and needn't be a level. Weight in a distant band can pull a mark far out, and the centre too.", "Densities of states are of both spins, and are converged to about 5%, except beside narrow peaks and in dips. Those at the Fermi level are averaged over about 0.1 eV, so beside a steep edge they take in its tail.", "These states are calculated without spin–orbit coupling, which would split Hf 5d."], "caution": "Some of these results are doubtful; see the notes after them.", "structure": {"cell": {"a": 4.821, "b": 8.415, "c": 8.545}, "sites": [["Hf", "2a", 0, 0, 0], ["Cu", "4h", 0, 0.2807, 0.5], ["Cu", "8k", 0.25, 0.25, 0.25], ["Zn", "4g", 0, 0.3437, 0], ["Zn", "4i", 0, 0, 0.3481], ["Zn", "4j", 0.5, 0, 0.1988]], "relaxed_in": "r²SCAN", "starting_structure": "a calculated one from the Alexandria database"}, "values": {"filled_shells": {"Hf 5d": {"electrons_per_atom": 3.6, "centre_eV": -2.21, "lower_mark_eV": -6.3, "upper_mark_eV": -0.2}, "Cu 3d": {"electrons_per_atom": 9.8, "centre_eV": -3.33, "lower_mark_eV": -4.6, "upper_mark_eV": -2.3}, "Zn 3d": {"electrons_per_atom": 10.0, "centre_eV": -7.54, "lower_mark_eV": -8.0, "upper_mark_eV": -7.0}}, "states_at_the_fermi_level_per_eV_per_atom": 0.43, "mean_states_per_eV_per_atom_in_ranges_from_the_fermi_level": {"−1.5 to 0 eV": 0.4, "−0.3 to 0 eV": 0.39, "0 to 0.3 eV": 0.43, "0 to 1.5 eV": 0.31}, "shares_at_the_fermi_level_percent": {"Hf 5d": 32, "Cu 3d": 13, "Zn 3d": 1, "the rest": 54}, "states_at_the_fermi_level_per_eV_per_atom_of_its_element": {"Hf 5d": 1.77, "Cu 3d": 0.12, "Zn 3d": 0.011}}, "ground_state": {"method": "r²SCAN", "program": "our DFT code", "energy_above_hull_meV_per_atom": 24, "magnetic_order": "none"}, "notes_on_the_results": {"notes": ["Within 1.5 eV of the Fermi level the density of states, per eV and atom and averaged over about 0.1 eV, is highest (0.50) at −0.70 eV. Within 1.5 eV of the Fermi level it is lowest (0.21) at +1.10 eV.", "The rest of the states lies in shells that aren't named, such as most elements' outer s, or in no orbital, as between the atoms. At the Fermi level it is so large that the named shells are a poor description. Most metals' empty p shells aren't projected on, so their neighbours' counts and shares take in part of that weight."]}, "run_times": {"this_property": ["Our DFT code, r²SCAN single point with density of states (13 atoms, 9×9×9 k-mesh, 16×16×16 k-mesh for the density of states): 66 s on 16 vCPUs (AMD EPYC)."]}}